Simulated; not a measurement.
{"material": "Re(0001) on TaN-ended Ta₂N(−12−11) (ε-Fe₂N structure)", "family": "metal films on conducting carbides and nitrides", "design": {"metal": "Re(0001)", "substrate": "Ta2N(-12-11):TaN"}, "interface": "Re(0001) on TaN-ended Ta₂N(−12−11) (ε-Fe₂N structure)", "metal_structure": "hcp", "model": "A clean film on a clean face, at 0 K. It is strained to a common cell with at least six of its atoms to a layer, and never to a smaller one or a multiple of that, even where the two lattices match, so it usually meets the face at many different sites. The work of adhesion is the work to part them, or twice the metal's surface energy if that is less. The contact angle follows from it by the Young–Dupré equation.", "method": "r²SCAN+rVV10 with PAW at 450 eV, in the DFT code. The learned potential PET-MAD searched for the face's reconstruction and the film's placing, and DFT relaxed the lowest that it found, with the ceramic's lower half held and the film's outer layers rigid. There is no dipole correction. Each material's crystal and surface energy, and an insulator's band edges, were calculated once beforehand, and aren't among this design's timed runs.", "check_against_measurements": {"summary": "The work of adhesion was compared with published wetting, mostly read at second hand (Samsonov 1980, Xiao 1996, Nicholas 1998, Frage 2002, and others). Nearly all is of liquid drops, whose works were divided by 0.78, the median ratio of the liquids' measured tensions to the calculated surface energies. Only six pairs on these crystals were scored, too few for a verdict. Changes between Ag, Cu, Co and Ni on TiN were 0.89 J/m² off, against 1.68 for predicting none. The one change of substrate was 2.7 J/m² off, against a single doubtful angle for Co on ZrN, so the least change is supported only for a change of metal. On TiN and TiC, Ag, Cu, Co and Sn came out 0.5 to 1.2 J/m² too high. Pairs that reacted in the laboratory or were disputed were left out, though some are allowed here, such as Co on TiC. The angle was not scored, and the height is unchecked. Those six are all on the rock salt structure. Two that were found later, Cu on Mo₂C and Ag on Ti₂SnC, were missed by 0.1 and 0.2 J/m². The second was calculated to wet fully, so its value is just twice silver's surface energy. The other structures are unchecked, as are films of Sb, Bi and compounds.", "properties": {"work of adhesion": {"bar": "missed, with an error in a change of 1.30 J/m² where at most 0.45 was allowed, on 4 independent changes where 8 were needed", "least_change_taken_as_resolved": "1.5 J/m²"}}}, "warnings": ["This face's ending names its highest atoms, or an ionic crystal's highest cation, which needn't make up its whole outer plane."], "work_of_adhesion_J_per_m2": 4.65, "work_to_part_J_per_m2": 4.65, "work_to_part_before_sides_relax_J_per_m2": 5.53, "work_to_part_by_PET_MAD_J_per_m2": 4.52, "contact_angle_degrees": 63, "metal_surface_energy_J_per_m2": 3.21, "ceramic_surface_energy_mean_of_both_faces_J_per_m2": 2.78, "first_layer_above_highest_ceramic_atom_angstrom": 2.23, "first_layer_to_nearest_ceramic_atom": {"Re–Ta": {"least_angstrom": 2.56, "mean_angstrom": 2.73}, "Re–N": {"least_angstrom": 2.17, "mean_angstrom": 3.29}}, "in_the_top_angstrom_of_a_cell_of_the_bare_face": "2 N and 6 Ta", "area_angstrom2": 51.1, "film_principal_strains": [0.0143, -0.0411], "angle_as_laid_between_film_shortest_in_plane_bond_and_face_shortest_repeat_degrees": 19.3, "k_mesh": [4, 4, 1], "crystals": ["Ta₂N is indexed in P-31m, with a = 5.279 Å, c = 4.921 Å, as DFT relaxed it. It started from the Materials Project's entry mp-1079438, which PET-MAD relaxed first."], "structure_relaxed_by_PET_MAD": {"cell_angstrom": [[-1.424, 7.075, 0.0], [-7.217, 0.0, 0.0], [0.0, 0.0, 28.137]], "elements": ["Ta", "Ta", "Ta", "N", "N", "Ta", "Ta", "Ta", "N", "Ta", "Ta", "Ta", "N", "N", "Ta", "Ta", "Ta", "N", "Ta", "Ta", "Ta", "N", "N", "Ta", "Ta", "Ta", "N", "Ta", "Ta", "Ta", "N", "N", "Ta", "Ta", "Ta", "N", "Re", "Re", "Re", "Re", "Re", "Re", "Re", "Re", "Re", "Re", "Re", "Re", "Re", "Re", "Re", "Re", "Re", "Re", "Re", "Re", "Re", "Re", "Re", "Re", "Re", "Re", "Re", "Re", "Re", "Re", "Re", "Re"], "positions_angstrom": [[-6.633, 5.51, 13.609], [-1.316, 3.212, 13.619], [-3.486, 0.943, 13.67], [-1.541, 5.292, 13.474], [-5.493, 0.501, 13.274], [-5.744, 2.647, 13.474], [-3.681, 5.122, 13.364], [-0.405, 0.315, 13.302], [-1.882, 1.57, 12.378], [-3.376, 2.797, 11.361], [-1.465, 5.144, 11.275], [-5.291, 0.44, 11.221], [-5.515, 2.571, 11.198], [-3.599, 4.927, 11.173], [-3.809, 7.069, 10.985], [-7.652, 2.32, 10.96], [-5.714, 4.667, 10.994], [-7.196, 5.887, 9.948], [-0.046, 0.038, 8.975], [-5.332, 2.397, 8.974], [-3.403, 4.754, 8.974], [-3.608, 6.893, 8.788], [-7.47, 2.177, 8.788], [-7.63, 4.303, 8.619], [-5.725, 6.631, 8.619], [-2.381, 1.95, 8.574], [-3.9, 3.191, 7.622], [-5.412, 4.431, 6.736], [-3.42, 6.739, 6.606], [-7.279, 2.023, 6.606], [-7.477, 4.166, 6.297], [-5.561, 6.509, 6.298], [-4.422, 1.505, 6.499], [-2.348, 4.039, 6.504], [-7.742, 6.339, 6.347], [-0.527, 0.43, 5.5], [-2.507, 0.082, 15.905], [-4.771, 1.957, 16.014], [-7.31, 1.166, 15.865], [-4.488, 4.562, 15.844], [-6.954, 3.742, 15.944], [-2.348, 2.811, 15.974], [-6.527, 6.455, 16.073], [-9.038, 5.473, 15.677], [-1.622, 1.395, 18.128], [-3.799, 3.18, 18.207], [-6.336, 2.293, 18.185], [-3.408, 5.789, 18.099], [-5.956, 4.94, 18.15], [-8.498, 4.074, 18.113], [-4.126, 0.516, 18.22], [-8.146, 6.715, 18.101], [-2.609, 0.209, 20.412], [-4.77, 1.978, 20.412], [-7.298, 1.094, 20.412], [-4.402, 4.631, 20.412], [-6.93, 3.747, 20.412], [-2.241, 2.862, 20.412], [-6.562, 6.4, 20.412], [-9.09, 5.515, 20.412], [-1.644, 1.388, 22.637], [-3.804, 3.157, 22.637], [-6.332, 2.273, 22.637], [-3.436, 5.81, 22.637], [-5.964, 4.926, 22.637], [-8.493, 4.041, 22.637], [-4.172, 0.504, 22.637], [-8.125, 6.694, 22.637]]}, "structure_relaxed_by_DFT": {"cell_angstrom": [[-1.424, 7.075, 0.0], [-7.217, 0.0, 0.0], [0.0, 0.0, 28.137]], "elements": ["Ta", "Ta", "Ta", "N", "N", "Ta", "Ta", "Ta", "N", "Ta", "Ta", "Ta", "N", "N", "Ta", "Ta", "Ta", "N", "Ta", "Ta", "Ta", "N", "N", "Ta", "Ta", "Ta", "N", "Ta", "Ta", "Ta", "N", "N", "Ta", "Ta", "Ta", "N", "Re", "Re", "Re", "Re", "Re", "Re", "Re", "Re", "Re", "Re", "Re", "Re", "Re", "Re", "Re", "Re", "Re", "Re", "Re", "Re", "Re", "Re", "Re", "Re", "Re", "Re", "Re", "Re", "Re", "Re", "Re", "Re"], "positions_angstrom": [[-6.619, 5.534, 13.581], [-1.317, 3.196, 13.586], [-3.452, 0.978, 13.648], [-1.541, 5.285, 13.453], [-5.488, 0.527, 13.281], [-5.735, 2.666, 13.424], [-3.706, 5.092, 13.338], [-0.374, 0.313, 13.283], [-1.863, 1.556, 12.335], [-3.373, 2.805, 11.312], [-1.456, 5.159, 11.268], [-5.281, 0.445, 11.216], [-5.506, 2.581, 11.185], [-3.605, 4.924, 11.158], [-3.828, 7.071, 10.972], [-7.647, 2.349, 10.947], [-5.719, 4.682, 10.966], [-7.191, 5.888, 9.946], [-0.046, 0.038, 8.975], [-5.332, 2.397, 8.974], [-3.403, 4.754, 8.974], [-3.608, 6.893, 8.788], [-7.47, 2.177, 8.788], [-7.63, 4.303, 8.619], [-5.725, 6.631, 8.619], [-2.381, 1.95, 8.574], [-3.9, 3.191, 7.622], [-5.412, 4.431, 6.736], [-3.42, 6.739, 6.606], [-7.279, 2.023, 6.606], [-7.477, 4.166, 6.297], [-5.561, 6.509, 6.298], [-4.422, 1.505, 6.499], [-2.348, 4.039, 6.504], [-7.742, 6.339, 6.347], [-0.527, 0.43, 5.5], [-2.539, 0.068, 15.863], [-4.804, 1.961, 15.989], [-7.378, 1.199, 15.822], [-4.535, 4.579, 15.825], [-6.981, 3.743, 15.922], [-2.405, 2.838, 15.929], [-6.584, 6.476, 16.067], [-9.045, 5.496, 15.594], [-1.647, 1.441, 18.069], [-3.832, 3.223, 18.122], [-6.359, 2.309, 18.114], [-3.44, 5.824, 18.02], [-5.978, 4.972, 18.098], [-8.517, 4.106, 18.021], [-4.135, 0.555, 18.147], [-8.171, 6.739, 18.048], [-2.647, 0.223, 20.367], [-4.807, 1.992, 20.367], [-7.335, 1.108, 20.367], [-4.439, 4.645, 20.367], [-6.967, 3.76, 20.367], [-2.279, 2.876, 20.367], [-6.599, 6.414, 20.367], [-9.127, 5.529, 20.367], [-1.681, 1.402, 22.592], [-3.842, 3.171, 22.592], [-6.37, 2.287, 22.592], [-3.474, 5.824, 22.592], [-6.002, 4.94, 22.592], [-8.53, 4.055, 22.592], [-4.21, 0.518, 22.592], [-8.162, 6.708, 22.592]]}, "run_times": ["search of a film's placings with PET-MAD (68 atoms): 51 s on 16 vCPUs (AMD EPYC).", "r²SCAN+rVV10 relaxation of a slab, 5 runs (32 to 68 atoms): 51 to 178 s each on 16 vCPUs (AMD EPYC)."]}